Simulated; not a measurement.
{"step": "MoF6* → MoF5* + F*", "face": "Mo(321)", "about": "Part of a network of reactions for the thermal atomic layer deposition of Mo on itself. The slab was cut from the crystal at rev-vdW-DF2's lattice (a = 3.149 Å), and is 8.2 Å thick, with its lowest 45% of atoms held. It has narrow (110) terraces, between close-packed steps. In rev-vdW-DF2's tests of this slab with Cl, CO and an adatom, a finer k-mesh than the energies' moved an energy of adsorption by up to 0.02 eV (0.9%), a wider cell (where the site was the same) by 0.010 eV (0.5%), and more held layers by 0.007 eV (0.4%), where the percentages are of those energies' mean size.", "method": "Plane-wave PAW DFT in our DFT code. rev-vdW-DF2 made the structures and vibrations, from starts that learned potentials proposed, and r²SCAN+rVV10, optB88-vdW and RPBE are single points on those structures. optB88-vdW is close kin to rev-vdW-DF2, so their agreement shows little, and RPBE has no dispersion, so it binds large fragments too weakly. A star marks what is adsorbed. Each fragment is alone in its cell on a clean face, where a film that grows is crowded and rough. Energies are electronic, with no zero-point energy unless they say so. The slab is Mo66, with its lowest 30 atoms held, in a cell of 1.11 nm² by 25 Å, with a dipole correction. Its k-mesh is 2×2 shifted for structures and 3×3 for energies, which are extrapolated from a Gaussian smearing of 0.2 eV. Each energy had a search for lower electronic states. rev-vdW-DF2's also tested for a magnet, and the other methods have spin only where it found one. Wavenumbers are with the slab held still, so by the reduced mass the stretch of a bond to one of its atoms is too low, by up to about half where that atom is much the lighter. Reactants and products are each at their lowest found, and apart, from runs that aren't among those timed here. For a metal complex that any cycle doses, a whole silane, H2, O2, O3 and N2O, that is only among the forms in which it lands from the gas. Free molecules and solids were relaxed in rev-vdW-DF2 too, in cells and meshes of their own, and each method has one cutoff for them and the slab. Atoms count as bonded within 1.22 times the sum of their covalent radii plus 0.1 Å, and hollows of different stacking aren't told apart.", "search": "The learned potential PET-MAD began 18 scans and 40 guesses with the bonds half made, and refined the lowest, which it also tried at 24 other places. Another learned potential climbed from 32 copies of the lowest tops. DFT tried 2 of the lowest paths, and a lower one may exist. Moves between sites and conformers are taken to be faster than the step. One calculator jumped between all these structures, which is the likely cause of any warning on its trajectory's energy.", "known_errors": ["Against 15 barriers of small molecules on Ru, Rh, Ir and NiAl, derived from measurements (three are those of functionals that match molecular beams, one of them RPBE), the mean absolute error was 0.41 eV (46% of the mean size) in rev-vdW-DF2, 0.50 (55%) in r²SCAN+rVV10, 0.35 (39%) in optB88-vdW and 0.16 (18%) in RPBE. On average rev-vdW-DF2 put the 7 from the gas 0.56 eV (77%) too low, the 5 splittings on the surface 0.29 eV (31%) too low and the 3 recombinations 0.28 eV (22%) too high. In rev-vdW-DF2, 29 differences between them of over 0.2 eV (0.87 on average) were 58% off, and 86% had the right sign. So rev-vdW-DF2 missed our pass mark (0.2 eV and 25%, with differences under 50% off and 85% right in sign). RPBE met it. Trends between faces are barely tested. No measured case had a halogen, a precursor or a large ligand, or was on Mo or a silicide.", "In all 26 whole reactions that were checked against tabulated enthalpies (of metal halides, carbonyls and RuO₄), all four methods put the way from the gaseous precursor to the film too far uphill, by a mean 1.6 to 1.9 eV a molecule (47% to 57% of the mean size). Their spread doesn't show this error, and how it's shared among the steps is unknown.", "A random 162 steps were searched again on PET-MAD alone, about three times as hard and from another seed. In rev-vdW-DF2 its top was over 0.1 eV lower (about 14% of a typical barrier) in 24, and that much higher in 11. Only 10 of the lower ones were converged saddles that lead to the products, and those were at most 0.5 eV lower.", "As a test of the program alone, VASP made r²SCAN+rVV10 single points on the same structures for 1099 steps of smaller fragments without spin. Its barriers differed from our DFT code's by a mean 0.004 eV (0.6% of their mean size), and by at most 0.03."], "outcome": "On the lowest proposed path DFT found no saddle, and its start relaxed straight to the products. The top is no stationary point: DFT relaxed it with its reacting coordinates held where PET-MAD's path was highest, and with springs on any other bond within the adsorbate that was about to part.", "top_above_the_free_molecule_eV": {"rev-vdW-DF2": -3.42, "r²SCAN+rVV10": -4.1, "optB88-vdW": -3.59, "RPBE": -2.21, "range": "1.89 eV, 57% of their mean size (0.68 eV without RPBE)", "signs": "agree"}, "rates": {"about": "By transition-state theory, at kT/h over the highest in free energy of the top and the two sides, with no tunnelling, diffusion or count of equivalent paths. Where two fragments meet, a constant is per site, and is to be multiplied by both coverages. The adsorbate's atoms vibrate harmonically on a rigid slab, with imaginary modes and those under 50 cm⁻¹ raised to that, which understates the entropy of what is loosely bound.", "°C": [200, 300, 400], "backward": {"rev-vdW-DF2_zero_point_change_to_the_top_eV": -0.01, "rev-vdW-DF2_prefactor_over_the_top_at_300_°C_per_s": "5.4e+12", "log10_rate_constant_per_s": {"rev-vdW-DF2": [-13.0, -8.5, -5.3], "r²SCAN+rVV10": [-14.8, -10.0, -6.6], "optB88-vdW": [-12.5, -8.0, -4.9], "RPBE": [-11.2, -7.0, -4.0], "range": [3.6, 3.0, 2.6], "range_without_RPBE": [2.3, 2.0, 1.7]}}}, "in_rev-vdW-DF2": {"apart": {"MoF5*": "Mo to 6 Mo; F to 1 Mo (×4)", "F*": "F to 2 Mo"}, "along_the_path": {"top": {"eV_against_the_top_on_the_structures_mesh": 0.0, "parting_Mo1–F5_Å": 2.44, "bonded": "Mo to 3 Mo; F to 2 Mo (×3)"}, "after": {"eV_against_the_top_on_the_structures_mesh": -1.32, "parting_Mo1–F5_Å": 3.34, "bonded": "Mo to 4 Mo; F to 1 Mo (×3); F to 2 Mo; F to 3 Mo"}}, "at_the_top": {"bonds_to_the_slab_Å": {"Mo1–Mo(s)": [2.51, 3.19, 3.36], "F5–Mo(s)": [2.07, 2.26], "F6–Mo(s)": [2.22, 2.23], "F7–Mo(s)": [2.1, 2.25]}, "own_bonds_Å": {"Mo1–F2": 1.87, "Mo1–F3": 1.86, "Mo1–F4": 1.88, "Mo1–F5": 2.44, "Mo1–F6": 2.18, "Mo1–F7": 2.33}, "bader_charge_e": -1.85, "bader_charges_e": {"Mo1": 2.01, "F2": -0.59, "F3": -0.56, "F4": -0.6, "F5": -0.7, "F6": -0.72, "F7": -0.69}, "work_function_eV": {"clean": 4.45, "with_it": 5.48}, "d_band_centre_of_the_bonded_atoms_when_clean_eV": -0.17, "largest_move_of_a_slab_atom_Å": 0.16, "wavenumbers_cm-1": "32 52 80 104 119 125 154 165 188 209 220 239 255 295 321 358 400 415 596 634 654", "structure_Å": "Mo1 0.00 0.00 2.13; F2 0.28 -1.81 2.55; F3 0.86 0.62 3.66; F4 -1.69 0.65 2.63; F5 2.41 -0.05 1.73; F6 -1.40 -1.08 0.86; F7 0.33 2.27 1.77; Mo(s) -1.79 0.49 -0.67; Mo(s) 0.14 -1.51 -0.68; Mo(s) 1.17 0.97 0.14; Mo(s) 3.19 -0.99 0.07; Mo(s) -0.82 2.85 0.11"}}, "notes": ["MoF6* has no energy, as it relaxed to MoF4* + 2 F*.", "Past the top further bonds part, to give MoF4* + 2 F*, so the path doesn't end at the equation's products, and any backward rate follows only from detailed balance."], "doubts": ["Some of these results are doubtful; see the notes after them."], "notes_on_the_results": {"doubts": ["On PET-MAD the molecule broke as it landed in 24 of 112 tries, so it probably also has a faster way to split than this one."]}, "run_times": ["a search for a fragment's poses with the learned potential PET-MAD (73 atoms): 2,243 s on 16 vCPUs (Intel Xeon).", "a search for a step's saddles with the learned potential PET-MAD (73 atoms): 1,289 s on 16 vCPUs (Intel Xeon).", "rev-vdW-DF2 search for a saddle and its ends in our DFT code, with the learned potential PET-MAD choosing the steps, 2 runs (73 atoms): 1,672 to 2,537 s each on 16 vCPUs (AMD EPYC, Intel Xeon).", "rev-vdW-DF2 relaxation of a slab in our DFT code (66 atoms): 29 s on 16 vCPUs (AMD EPYC).", "rev-vdW-DF2 single point on a slab in our DFT code, with a search for lower electronic states, 3 runs (66 to 73 atoms): 16 to 480 s each on 16 vCPUs (AMD EPYC).", "r²SCAN+rVV10 single point on a slab in our DFT code, with a search for lower electronic states, 2 runs (66 to 73 atoms): 117 to 390 s each on 16 vCPUs (AMD EPYC, Intel Xeon).", "optB88-vdW single point on a slab in our DFT code, with a search for lower electronic states, 2 runs (66 to 73 atoms): 36 to 96 s each on 16 vCPUs (AMD EPYC).", "RPBE single point on a slab in our DFT code, with a search for lower electronic states, 2 runs (66 to 73 atoms): 34 to 80 s each on 16 vCPUs (AMD EPYC).", "searches for saddles and their ends with a learned potential, and not DFT (73 atoms): 36 s on one shared H100.", "rev-vdW-DF2 force constants of an adsorbate by finite differences in our DFT code, 2 runs (73 atoms): 319 to 460 s each on 16 vCPUs (Intel Xeon)."]}